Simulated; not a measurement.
{"formula": "Zr3Nb2Ga3", "space_group": "P6_3/mcm", "property": "optical response and colour of a metal", "method": {"name": "r²SCAN", "program": "dft", "known_error": "In our tests on 21 metals, its reflectance near 633 nm missed the measured one by 4 percentage points in the median, but by 19 to 28 in copper, TiN and AuAl₂, and in an earlier test by 38 in VN."}, "notes": ["The spectrum is that of independent particles, without local fields or spin–orbit coupling. The free electrons' damping isn't calculated, but taken as 0.1 eV. The transitions between bands are smeared by 0.1 eV, and their lifetimes, which would smooth peaks and dips, are left out.", "A reflectance is a flat surface's at normal incidence, and the colour is that of its mirror reflection in daylight. They and ε are means over polarisations. The film is free-standing and has that mean ε, and the sunlight is AM1.5G. The sphere is far smaller than the wavelength, and a value for a range is a mean over photon energy.", "The lowest plasmon is taken as the first energy at which ε₁ rises through zero with an ε₂ under 2, or under 5 if that zero is sharp. The strongest peak of energy loss can lie far higher. Over 8 eV ε₁ often grazes zero, so the plasmon can be many eV wide, and another zero could have counted. Its energy hasn't been tested against measurement."], "values": {"unscreened_plasma_energy_of_free_electrons_eV": 2.55, "least_unscreened_plasma_energy_over_polarisations_eV": 2.26, "polarisation_of_plasmon_and_onset": "along c", "lowest_plasmon_eV": 17.3, "interband_onset_eV": null, "reflectance_percent": {"450 nm": 49, "550 nm": 56, "633 nm": 56, "650 nm": 56}, "permittivity_at_633_nm": {"ε1": 2.8, "ε2": 26}, "interband_ε2": {"0.5 eV": 45, "0.75 eV": 33, "1 eV": 33, "1.25 eV": 28, "1.5 eV": 27, "2 eV": 25, "3 eV": 14, "5 eV": 9.5}, "colour_CIELAB": {"L*": 79, "a*": -1, "b*": 6, "C*": 7}, "sunlight_absorbed_by_an_opaque_piece_percent": 45, "daylight_through_a_10_nm_film_percent": 20, "width_of_hyperbolic_range_eV": 0.0, "absorption_of_a_small_sphere_in_water_um2_per_um3": {"400 to 700 nm": 14, "700 to 1350 nm": 4.1}, "mean_interband_ε2_from_800_to_2500_nm": 32}, "structure": {"cell": {"a": 7.985, "c": 5.47}, "sites": [["Zr", "6g", 0.249, 0, 0.25], ["Nb", "4d", "1/3", "2/3", 0], ["Ga", "6g", 0.6036, 0, 0.25]], "relaxed_in": "r²SCAN", "starting_structure": "a calculated one, made by putting other elements into a structure from the Materials Project or the Crystallography Open Database and relaxing it with the learned potential PET-OMat"}, "ground_state": {"method": "r²SCAN", "program": "dft", "energy_above_hull_meV_per_atom": 0, "magnetic_order": "none"}, "notes_on_the_results": {"notes": ["The free electrons' plasma energy is 2.55 eV (2.3 across c and 3.0 along c). The plasmon is given for light polarised along c, where the crystal conducts best. That polarisation's ε₁ first rises through zero at 0.35 eV, but with an ε₂ of 64 that is too damped to count as a plasmon. The lowest zero that is sharp, or has little loss, is the plasmon at 17.30 eV.", "Up to 8 eV, the mean ε₂ of the transitions between bands has a local peak of 9.4 at 7.6 eV. For light polarised along c, the ε₂ of the transitions between bands is already over 1 at 0.3 eV, the lowest energy that is looked at, so no onset is given. A clear window, in which it stays under 1 just above the plasmon, is looked for only where the plasmon lies under 5 eV.", "At 633 nm, depending on the polarisation, it reflects 55% across c and 58% along c, a contrast of 3 points.", "The absorption of a small sphere of it in water has no strong, clear peak between 0.5 and 5 eV, but rises to 53 μm² per μm³ by 5 eV. The sphere's plasmon needs ε₁ near −3.5 and a small ε₂.", "From 6.09 eV to 7.10 eV, ε₁ is negative for one polarisation and positive for another, and that is the widest of several such stretches. But to count as hyperbolic it has to be larger in size than ε₂ in both, and no such range is 0.05 eV wide. Within that stretch it comes nearest at 6.84 eV, where ε is 1.8 + 8.0i across c and −1.6 + 6.8i along c."]}, "run_times": {"this_property": ["r²SCAN single point with independent-particle optics (16 atoms, 288 k-points, 240 bands, k·p interpolation between the k-points): 3.4 min on 4 vCPUs (AMD EPYC)."]}}